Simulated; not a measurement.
{"formula": "YIr2", "space_group": "Fd-3m", "property": "relaxed structure and ground state", "method": {"name": "HSEsol", "program": "dft", "in_general": "The crystal is relaxed with density functional theory in a plane-wave PAW code, using HSEsol, a hybrid of PBEsol with a quarter of exact exchange at short range, with spin. DFT starts from a learned potential's guess (PET-MAD or PET-OMat) where that lies near the starting structure, and from the starting structure too where the guess goes far. A few collinear magnetic orders are tried wherever a moment survives, and the relaxation keeps the starting symmetry unless such an order lowers it. All this is at 0 K, for perfectly ordered crystals, without zero-point energy, spin–orbit coupling, a Hubbard U or long-range dispersion forces. Here r²SCAN relaxes each crystal first and searches its magnetic orders. HSEsol then relaxes it again on a coarser k-mesh, and its energy is corrected to the usual mesh by the change that r²SCAN shows between the two. In HSE06, where we tested it, that leaves an error of about 2 meV per atom in an insulator, and up to 20 in a metal. Where both functionals give a crystal no moments and a gap of over 0.15 eV, and r²SCAN shows that the coarser mesh displaces its structure, that is corrected in the same way.", "caveats": ["HSEsol keeps HSE06's screening length, which HSE06's authors chose partly by its agreement with 13 solids' measured band gaps."]}, "notes": ["HSEsol began from r²SCAN's result, and ran on a coarser k-mesh. Its energy is corrected to the usual mesh by the change that r²SCAN shows between the two, which in a metal leaves it uncertain by 5 to 20 meV per atom."], "structure": {"origin_choice": 2, "cell": {"a": 7.461}, "sites": [["Y", "8a", 0.125, 0.125, 0.125], ["Ir", "16d", 0.5, 0.5, 0.5]], "relaxed_in": "HSEsol", "starting_structure": "a measured one from the Crystallography Open Database", "before_relaxation": {"space_group": "Fd-3m", "origin_choice": 2, "cell": {"a": 7.5}, "sites": [["Y", "8a", 0.125, 0.125, 0.125], ["Ir", "16d", 0.5, 0.5, 0.5]]}}, "values": {"volume_Å3_per_atom": 17.31, "density_g_per_cm3": 15.14, "formation_energy_eV_per_atom": -0.873, "band_gap_eV": 0.0, "magnetic_order": "none"}, "measured": ["Measured at an unlisted temperature: a = 7.500 Å (Compton and Matthias, Acta Crystallographica 12, 651, 1959; COD 2310885). The relaxed volume is 1.6% smaller."], "notes_on_the_results": {"notes": ["Relaxed YIr₂: space group Fd-3m, 6 atoms in the primitive cell, 17.31 Å³ per atom, 15.14 g/cm³", "Neighbours: Y has 12 Ir at 3.09 Å and 4 Y at 3.23 Å. Ir has 6 Ir at 2.64 Å and 6 Y at 3.09 Å [icosahedron].", "Formation energy: −0.873 eV per atom, from hcp Y (space group P6_3/mmc, ferromagnetic in the lowest state that our search found in HSEsol, unlike the real metal) and fcc Ir (space group Fm-3m).", "Magnetism: no moments. No lower state with moments came from a search in r²SCAN, or from a start with high spins in HSEsol.", "r²SCAN had relaxed the crystal to 17.85 Å³ per atom.", "Band gap (HSEsol): none, so it is a metal."]}, "run_times": {"this_calculation": ["r²SCAN single point, 7 runs (6 atoms): from 4 s (7×7×7 k-mesh, light settings) to 10 s (7×7×7 k-mesh, spin-polarised, light settings) on 4 vCPUs (AMD EPYC), summing to 41 s.", "r²SCAN relaxation (6 atoms, 7×7×7 k-mesh, 5 steps): 6 s on 4 vCPUs (AMD EPYC).", "HSEsol single point, 3 runs (6 atoms, 5×5×5 k-mesh): from 14 s to 18 s (spin-polarised) on 16 vCPUs (AMD EPYC), summing to 50 s.", "HSEsol relaxation (6 atoms, 5×5×5 k-mesh, 5 steps): 71 s on 16 vCPUs (Intel Xeon).", "Together these used 35 vCPU-minutes."]}}